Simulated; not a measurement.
{"formula": "C8H20AgBiI5N", "space_group": "P-1", "property": "orbital make-up of the electronic states", "method": {"name": "r²SCAN+rVV10, with Löwdin's projections of the states", "program": "our DFT code", "known_error": "In our tests on 61 crystals, our DFT code and VASP agreed within 0.05 eV on a centre and 1 point on a share nine times in ten, but another choice of orbitals often changes a share by 10 to 60% of itself, and typically moves a centre by 0.1 eV, or by 0.3 for an early metal's d and 0.7 for a metal's p."}, "notes": ["Our DFT code projects the states on free atoms' orbitals, made orthogonal by Löwdin's method, and our own script averages over energy, so counts and shares are approximate.", "A shell's centre is the mean energy of the middle 80% of its filled states, over all its element's atoms, and its marks are the means around their 10% and 90% points. Its count includes its share of the bonds, so a formally empty shell has one too.", "Energies are from the valence-band top, and states are counted down to −12 eV, or −17 for Bi 6s. A shell may have gaps between its marks, so its centre is a mean and needn't be a level. Weight in a distant band can pull a mark far out, and the centre too.", "The shares of the highest filled and the lowest empty state are means over any states that are degenerate with them. Those within 0.3 eV can differ, since a flatter band nearby can outweigh that state.", "The rest of the states lies in shells that aren't named, such as most elements' outer s, or in no orbital, as between the atoms. Most metals' empty p shells aren't projected on, so their neighbours' counts and shares take in part of that weight.", "These states are calculated without spin–orbit coupling, which would split Bi 6p and I 5p.", "The remaining notes are on the crystal's structure and ground state.", "r²SCAN+rVV10 puts Cu's and Ag's filled d levels too high, so such a compound's gap is typically 0.6 to 1.1 eV too narrow, and can close.", "With spin–orbit coupling a gap in r²SCAN+rVV10 is usually too narrow, so it needn't be nearer the real one than the gap without."], "caution": "Some of these results are doubtful; see the notes after them.", "values": {"filled_shells": {"Ag 4d": {"electrons_per_atom": 9.9, "centre_eV": -2.54, "lower_mark_eV": -3.4, "upper_mark_eV": -0.6}, "Bi 6s": {"electrons_per_atom": 2.0, "centre_eV": -10.1, "lower_mark_eV": -12.6, "upper_mark_eV": -4.4}, "Bi 6p": {"electrons_per_atom": 2.3, "centre_eV": -3.29, "lower_mark_eV": -9.5, "upper_mark_eV": -1.9}, "C 2p": {"electrons_per_atom": 3.1, "centre_eV": -5.11, "lower_mark_eV": -8.5, "upper_mark_eV": -3.3}, "N 2p": {"electrons_per_atom": 3.0, "centre_eV": -7.24, "lower_mark_eV": -11.6, "upper_mark_eV": -3.4}, "H 1s": {"electrons_per_atom": 0.7, "centre_eV": -5.44, "lower_mark_eV": -10.7, "upper_mark_eV": -3.2}, "I 5p": {"electrons_per_atom": 5.4, "centre_eV": -1.25, "lower_mark_eV": -3.1, "upper_mark_eV": -0.3}}, "shares_within_0.3_eV_of_the_valence_band_top_percent": {"I 5p": 80, "Ag 4d": 16, "Bi 6s": 2, "Bi 6p": 1, "C 2p": 1, "the rest": 1}, "shares_within_0.3_eV_of_the_conduction_band_bottom_percent": {"Bi 6p": 58, "I 5p": 31, "H 1s": 1, "the rest": 10}, "shares_of_the_highest_filled_state_percent": {"I 5p": 75, "Ag 4d": 20, "Bi 6s": 2, "Bi 6p": 1, "C 2p": 1, "the rest": 1}, "shares_of_the_lowest_empty_state_percent": {"Bi 6p": 59, "I 5p": 29, "H 1s": 1, "the rest": 11}}, "structure": {"cell": {"a": 8.757, "b": 10.457, "c": 11.288, "alpha": 91.37, "beta": 100.07, "gamma": 97.7}, "sites": [["Ag", "2i", 0.1626, 0.0615, 0.0572], ["Bi", "2i", 0.37, 0.8732, 0.8192], ["C", "2i", 0.0282, 0.737, 0.309], ["C", "2i", 0.0998, 0.6275, 0.3718], ["C", "2i", 0.1422, 0.521, 0.1854], ["C", "2i", 0.1566, 0.3477, 0.3923], ["C", "2i", 0.2459, 0.4592, 0.1138], ["C", "2i", 0.2782, 0.4635, 0.3867], ["C", "2i", 0.3577, 0.6728, 0.3028], ["C", "2i", 0.4375, 0.7441, 0.4198], ["N", "2i", 0.2195, 0.5713, 0.3116], ["H", "2i", 0.0083, 0.5472, 0.3763], ["H", "2i", 0.047, 0.2274, 0.6339], ["H", "2i", 0.0457, 0.2935, 0.7778], ["H", "2i", 0.0388, 0.4541, 0.1951], ["H", "2i", 0.056, 0.3717, 0.4284], ["H", "2i", 0.1141, 0.2959, 0.3053], ["H", "2i", 0.1031, 0.6046, 0.1401], ["H", "2i", 0.1147, 0.8187, 0.2972], ["H", "2i", 0.1594, 0.6579, 0.4633], ["H", "2i", 0.1762, 0.4291, 0.0252], ["H", "2i", 0.2117, 0.28, 0.4522], ["H", "2i", 0.2864, 0.373, 0.1537], ["H", "2i", 0.3138, 0.7397, 0.2366], ["H", "2i", 0.3237, 0.5075, 0.4767], ["H", "2i", 0.3469, 0.5257, 0.0987], ["H", "2i", 0.3758, 0.4356, 0.3485], ["H", "2i", 0.3627, 0.8033, 0.4577], ["H", "2i", 0.4398, 0.6216, 0.2649], ["H", "2i", 0.4827, 0.6803, 0.4883], ["H", "2i", 0.4629, 0.1901, 0.5994], ["I", "2i", 0.0943, 0.7989, 0.9662], ["I", "2i", 0.1616, 0.9453, 0.6103], ["I", "2i", 0.3186, 0.5907, 0.7462], ["I", "2i", 0.3419, 0.0684, 0.2922], ["I", "2i", 0.3941, 0.1716, 0.9208]], "relaxed_in": "r²SCAN+rVV10", "starting_structure": "a measured one from the Crystallography Open Database"}, "ground_state": {"method": "r²SCAN+rVV10", "program": "our DFT code", "energy_above_hull_meV_per_atom": 53, "magnetic_order": "none"}, "notes_on_the_results": {"notes": ["What a shell has below the lowest energy that is counted, as in the 2s bands of N, O and F, is left out, so its count can be short. That limit may run through a band here, so the marks and centres of N 2p and H 1s may depend on it.", "The remaining notes are on the crystal's structure and ground state.", "The ground state's band edges weren't searched for again with spin–orbit coupling, so its gap with that may be too wide."]}, "run_times": {"this_property": ["Our DFT code, r²SCAN+rVV10 single point with density of states (72 atoms, 3×3×3 k-mesh, 210-point k-mesh for the density of states): 5.8 min on 16 vCPUs (AMD EPYC)."]}}